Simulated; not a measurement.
{"formula": "Rb3GdV2O8", "space_group": "P-3m1", "property": "band gap", "method": {"name": "HSE06, without phonons or spin–orbit coupling", "program": "dft", "known_error": "In our tests on 35 oxides of early transition metals to which it gave over 4 eV, HSE06's gap was always wider than the measured one, mostly an edge of absorption, by 1.0 eV on average."}, "notes": ["The least direct gap is taken within one spin.", "HSE06 with spin–orbit coupling isn't set up here for magnets.", "The remaining notes are on the crystal's structure and ground state.", "r²SCAN can choose the wrong magnetic order, or give one to a crystal that really has none."], "caution": "The crystal's structure or ground state is in some doubt; see the notes after the results.", "values": {"band_gap_eV": 4.94, "gap_type": "indirect", "valence_top_at": "M", "conduction_bottom_at": "Γ", "least_direct_gap_eV": 5.05, "least_direct_gap_at": "Γ", "band_gap_with_spin_orbit_eV": null}, "structure": {"cell": {"a": 6.038, "c": 7.866}, "sites": [["Rb", "1a", 0, 0, 0], ["Rb", "2d", "1/3", "2/3", 0.303], ["Gd", "1b", 0, 0, 0.5], ["V", "2d", "1/3", "2/3", 0.7473], ["O", "2d", "1/3", "2/3", 0.9568], ["O", "6i", 0.1771, 0.8229, 0.6721]], "relaxed_in": "r²SCAN", "starting_structure": "a calculated one, made by putting other elements into a structure from the Materials Project or the Crystallography Open Database and relaxing it with the learned potential PET-OMat"}, "ground_state": {"method": "r²SCAN", "program": "dft", "energy_above_hull_meV_per_atom": 0, "band_gap_eV": 3.78, "magnetic_order": "ferromagnetic", "kind_of_order_is_decided_in_this_method": false}, "notes_on_the_results": {"notes": ["Both edges belong to the majority spin.", "The remaining notes are on the crystal's structure and ground state.", "The magnetic order is undecided, since the lowest states are too close to rank with confidence.", "The gap depends on the order: in r²SCAN and on the same k-points, another state, with opposed spins and no net moment, has a gap that is 0.05 eV wider."]}, "run_times": {"this_property": ["HSE06 single point with band energies (14 atoms, 18 k-points, bands at 2 k-points, spin-polarised): 28 s on 16 vCPUs (Intel Xeon)."]}}